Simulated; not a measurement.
{"formula": "LaMg3Co", "space_group": "P2_1/m", "property": "electric field gradients and quadrupole couplings", "method": {"name": "r²SCAN", "program": "dft", "known_error": "In our tests on 74 crystals, 83 quadrupole couplings of various elements lay typically 10% from the measured ones, and within 25% four times in five, though small ones can be far off."}, "notes": ["The gradients are for atoms at rest. Vzz is the tensor's principal value of largest size. A coupling is the size of eQVzz/h, for the isotope's tabulated quadrupole moment Q (Stone, IAEA, INDC(NDS)-0833, 2021). A site's number counts its element's sites in the structure's order.", "The remaining notes are on the crystal's structure and ground state.", "r²SCAN puts the magnetic metals Cr, Fe and Co too low in energy beside many of their compounds, so one that has been made can seem unstable, most of all where that element is among its competing phases."], "caution": "Some of these results are doubtful; see the notes after them.", "structure": {"cell": {"a": 5.315, "b": 6.095, "c": 7.134, "beta": 103.77}, "sites": [["La", "2e", 0.0686, 0.25, 0.4117], ["Mg", "2e", 0.0283, 0.25, 0.8938], ["Mg", "4f", 0.4825, 0.5023, 0.2123], ["Co", "2e", 0.6967, 0.25, 0.5193]], "relaxed_in": "r²SCAN", "starting_structure": "a calculated one from the Alexandria database"}, "values": {"sites": {"La": {"Vzz_1e21_V_per_m2": 18.6, "asymmetry": 0.12, "isotope": "139La", "quadrupole_coupling_size_MHz": 92.7, "highest_NQR_line_MHz": 19.8}, "Mg1": {"Vzz_1e21_V_per_m2": -1.11, "asymmetry": 0.54, "isotope": "25Mg", "quadrupole_coupling_size_MHz": 5.33, "highest_NQR_line_MHz": 1.52}, "Mg2": {"Vzz_1e21_V_per_m2": -0.8, "asymmetry": 0.92, "isotope": "25Mg", "quadrupole_coupling_size_MHz": 3.86, "highest_NQR_line_MHz": 1.03}, "Co": {"Vzz_1e21_V_per_m2": 10.3, "asymmetry": 0.32, "Vzz_axis": "towards a neighbouring La", "isotope": "59Co", "quadrupole_coupling_size_MHz": 105, "highest_NQR_line_MHz": 22.2}}}, "ground_state": {"method": "r²SCAN", "program": "dft", "energy_above_hull_meV_per_atom": 139, "magnetic_order": "none"}, "notes_on_the_results": {"notes": ["By Löwdin's projections, Co's d orbitals hold 8.14 electrons, and dxy + dx²−y² − (dxz + dyz)/2 − dz² is +0.13, with z along the axis of Vzz. These counts move charge from anions to cations, so they compare only between sites with like neighbours, and to about 0.03 electron. A positive imbalance makes Vzz more positive, but uneven p orbitals, which aren't counted, often outweigh it.", "At La, Mg1 and Mg2, a coarser mesh of k-points may change the gradient by up to a quarter, or by 0.04 × 10²¹ V/m² where it is small.", "Where the asymmetry is near 1, Vzz's sign and axis say little."]}, "run_times": {"this_property": ["r²SCAN single point with electric field gradients, 2 runs (10 atoms): 25 s (840 k-points) and 31 s (1,728 k-points) on 16 vCPUs (AMD EPYC).", "r²SCAN single point (10 atoms, 420 k-points): 21 s on 16 vCPUs (AMD EPYC).", "Together these used 21 vCPU-minutes."]}}